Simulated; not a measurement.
{"formula": "Na2MgF4", "space_group": "Pbam", "property": "refractive index and optical absorption", "method": {"name": "r²SCAN by independent particles, moved to HSE06's gap, without excitons, local fields, phonons or spin–orbit coupling", "program": "dft", "known_error": "In our tests on 54 crystals with direct gaps over 1.2 eV, it missed the refractive index measured below the gap by 3% on average, while Abbe numbers were about a quarter too high, and absorption near the edge was often only half the measured."}, "notes": ["The onsets rest on HSE06's gap, which is too narrow in such halides, and leave out excitons, which lower a real edge and so take back part of that error. In our tests on five, that gap lay from 1.5 eV under the measured edge of absorption to 0.3 above it.", "The remaining notes are on the crystal's structure and ground state.", "The gap of a halide in r²SCAN is typically 25 to 35% too narrow, by our tests."], "caution": "The crystal's structure or ground state is in some doubt; see the notes after the results.", "values": {"refractive_index_at_long_wavelengths": 1.34, "electronic_permittivity": 1.8, "refractive_index_at_589_nm": 1.35, "refractive_index_at_589_nm_by_polarisation": {"along a": 1.34, "along b": 1.34, "along c": 1.35}, "birefringence_at_long_wavelengths": 0.004, "birefringence_at_589_nm": 0.005, "abbe_number": 120, "onset_of_direct_absorption_at_1_per_μm_eV": 8.93, "onset_above_band_gap_eV": 0.09, "onset_of_direct_absorption_at_10_per_μm_eV": 9.35, "direct_absorption_at_589_nm_per_μm": 0, "efficiency_of_an_ideal_solar_cell_0.5_μm_thick_by_direct_absorption_percent": 0.0}, "structure": {"cell": {"a": 5.512, "b": 9.563, "c": 3.104}, "sites": [["Na", "4g", 0.0662, 0.3191, 0], ["Mg", "2b", 0, 0, 0.5], ["F", "4g", 0.225, 0.0452, 0], ["F", "4h", 0.1337, 0.8112, 0.5]], "relaxed_in": "r²SCAN", "starting_structure": "a calculated one from the Alexandria database"}, "ground_state": {"method": "r²SCAN", "program": "dft", "energy_above_hull_meV_per_atom": 12, "magnetic_order": "none"}, "notes_on_the_results": {"notes": ["Every transition is moved up by 1.39 eV, which makes the least direct gap 8.84 eV, as in HSE06. That is also its band gap.", "The transition across r²SCAN's least direct gap, at Γ, is forbidden or nearly so: its Kane energy 2|p|²/m is under 0.01 eV. The first transition at that point whose mean Kane energy is 1 eV or more lies 0.10 eV higher.", "Some polarisation reaches 1 per μm at 8.90 eV, and at 9.05 eV all of them do, a spread of 0.15 eV. By axis, it is first reached at 9.05 eV along a, 8.90 eV along b and 8.97 eV along c.", "Up to 16 eV, the mean ε₂, smoothed by 0.1 eV, has a peak of 1.0 at 15.1 eV.", "The remaining notes are on the crystal's structure and ground state.", "Learned potentials relaxed some other structures of this formula and put them higher, and DFT didn't calculate them, so one may still be lower."]}, "run_times": {"this_property": ["HSE06 single point with band energies (14 atoms, 30 k-points, bands at 7 k-points): 13 s on 16 vCPUs (Intel Xeon).", "r²SCAN single point with independent-particle optics (14 atoms, 135 k-points, 99 bands, k·p interpolation between the k-points): 41 s on 4 vCPUs (Intel Xeon).", "r²SCAN single point with independent-particle optics (14 atoms, 135 k-points, 1 k-point for the optics, 29 empty bands): 31 s on 4 vCPUs (Intel Xeon).", "Together these used 8.3 vCPU-minutes."]}}